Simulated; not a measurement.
{"formula": "Rb3CaHg2F9", "space_group": "P-3m1", "property": "band gap", "method": {"name": "HSE06, without phonons or spin–orbit coupling, but for the values that name the coupling", "program": "dft", "known_error": "In our tests on 150 semiconductors to which it gave 1 to 4 eV, HSE06 missed the measured gap by 0.3 eV on average, and was up to about 1 eV too narrow in ionic ones."}, "notes": ["The change that spin–orbit coupling makes to the gap is from HSE06 made self-consistent with it.", "In our tests on 16 gaps under 4 eV, HSE06 with the coupling was 0.2 eV narrower than measured on average, and it can be 1 eV narrower in an ionic crystal."], "values": {"band_gap_eV": 3.95, "gap_type": "direct", "valence_top_at": "Γ", "conduction_bottom_at": "Γ", "least_direct_gap_eV": 3.95, "band_gap_with_spin_orbit_eV": 3.84, "least_direct_gap_with_spin_orbit_eV": 3.84}, "structure": {"cell": {"a": 6.377, "c": 7.811}, "sites": [["Rb", "1a", 0, 0, 0], ["Rb", "2d", "1/3", "2/3", 0.3217], ["Ca", "1b", 0, 0, 0.5], ["Hg", "2d", "1/3", "2/3", 0.8271], ["F", "3e", 0.5, 0, 0], ["F", "6i", 0.163, 0.837, 0.6644]], "relaxed_in": "r²SCAN", "starting_structure": "a calculated one from the Alexandria database"}, "ground_state": {"method": "r²SCAN", "program": "dft", "energy_above_hull_meV_per_atom": 8, "band_gap_eV": 2.69, "band_gap_with_spin_orbit_eV": 2.57, "magnetic_order": "none"}, "notes_on_the_results": {"notes": ["The valence bands are as high at L, to within 0.01 eV."]}, "run_times": {"this_property": ["HSE06 single point with band energies, 2 runs (15 atoms): 10 s (18 k-points, bands at 1 k-point) and 27 s (36 k-points, bands at 3 k-points) on 16 vCPUs (Intel Xeon).", "HSE06+SOC single point with band energies (15 atoms, 18 k-points, bands at 1 k-point): 2.2 min on 16 vCPUs (Intel Xeon).", "Together these used 45 vCPU-minutes."]}}